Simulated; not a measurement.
{"formula": "MgGeN2", "space_group": "I-42d", "property": "point defect", "of": {"defect": "Mg vacancy"}, "method": {"name": "HSE06 supercell at one k-point, with the atoms held where r²SCAN left them after a search in PBEsol, and corrected for its size", "program": "VASP 6.6.1, with our DFT code for the band gap and the permittivities, and pydefect 0.10.1 for the correction", "known_error": "This sort of defect wasn't checked systematically, but donors' levels deeper than 0.1 eV were 0.3 eV from measured ones on average, and anion vacancies' 0.5 eV; it binds localised holes less deeply than our study in r²SCAN, by up to 2 eV in the widest gaps."}, "notes": ["Charges from +4 to −2 were calculated, in a supercell of 80 atoms whose images lie 9.8 Å apart. There, at one mean-value k-point, away from Γ, VASP relaxed 43 defect structures with PBEsol, and then, with r²SCAN, the best at each charge that the defect held. A relaxation stops, often at its first step in the second functional, once it is predicted to gain under 4 meV more in the first or 8 meV in the second, and that gain is counted. One that runs out of steps may have up to 50 meV left. The size correction (after Kumagai and Oba) uses a static permittivity of 8.3 to 9.7 by axis.", "At a charge of 0 or above, the vacancy's holes can bond the anions around it in many ways. So further starting structures brought those anions together, or moved one towards the empty site. The most promising new structures, if any, were also relaxed in r²SCAN, and count where it finds them clearly lower. A still lower one isn't ruled out.", "Each charge's spin was chosen at a k-point that splits degenerate levels, and in PBEsol unless another came close there, so a higher one may be the true one. Only the nearest neighbours are listed, so longer bonds may be left out.", "The remaining notes are on the crystal's structure and ground state.", "The gap in r²SCAN is typically 20 to 30% too narrow, by our tests."], "caution": "Some of these results are doubtful; see the notes after them.", "values": {"host_band_gap_eV": 3.96, "stable_charges": [4, 2, 0, -1, -2], "further_charges_may_be_stable": true, "transition_levels": [{"charges": "+4/+2", "above_valence_band_eV": 0.35, "below_conduction_band_eV": 3.6}, {"charges": "+2/0", "above_valence_band_eV": 0.67, "below_conduction_band_eV": 3.29}, {"charges": "0/-1", "above_valence_band_eV": 1.47, "below_conduction_band_eV": 2.49}, {"charges": "-1/-2", "above_valence_band_eV": 1.88, "below_conduction_band_eV": 2.08}]}, "structure": {"cell": {"a": 4.681, "c": 8.559}, "sites": [["Mg", "4a", 0, 0, 0], ["Ge", "4b", 0, 0, 0.5], ["N", "8d", 0.2889, 0.25, 0.125]], "relaxed_in": "r²SCAN", "starting_structure": "a calculated one from the Alexandria database"}, "ground_state": {"method": "r²SCAN", "program": "our DFT code", "energy_above_hull_meV_per_atom": 27, "magnetic_order": "none"}, "notes_on_the_results": {"notes": ["VASP then ran HSE06 on eight of the defect's structures and on the perfect cell, with the atoms held. Those are the states that were stable in r²SCAN or might become so, and the hybrid hasn't tested any other charge. The valence-band top is the perfect cell's highest level, moved by r²SCAN's step from its k-point to the true top, and the gap of 4.0 eV is HSE06's by our DFT code.", "As the Fermi level rises through the gap, the defect's charge goes from +4 to +2, then 0, then −1, then −2. (+4/+2) lies 0.35 eV above the valence-band top and 3.60 eV below the conduction-band bottom. It takes more than one electron at once, but there the charge +3 lies 0.06 eV higher, so near that a negative U isn't shown. (+2/0) lies 0.67 eV above the valence-band top and 3.29 eV below the conduction-band bottom. It takes more than one electron at once (negative U), and there the charge +1 lies 0.68 eV higher. (0/−1) lies 1.47 eV above the valence-band top and 2.49 eV below the conduction-band bottom. (−1/−2) lies 1.88 eV above the valence-band top and 2.08 eV below the conduction-band bottom.", "Counting from the valence-band top, the study from r²SCAN's energies, in the same gap, has (+4/+3) at 0.30 eV; (+3/+2) at 0.36 eV; (+2/0) at 0.55 eV; (0/−1) unsettled at 1.39 eV; (−1/−2) at 2.10 eV. That study's energy at a charge of −1 isn't plain r²SCAN's, whose self-interaction tends to spread a carrier. The trapped hole's energy is taken from its orbital, as calculated in the same structure without that carrier.", "At a charge of −2, its 4 nearest N (at first 2.08 Å away) move about 0.1 Å outwards. At a charge of −1, with one unpaired electron and 74% of the atoms' spin on one N, its 4 nearest N (at first 2.08 Å away) move about 0.15 Å outwards. At a charge of 0, with two unpaired electrons and 74% of the atoms' spin on two N, its 4 nearest N (at first 2.08 Å away) move about 0.15 Å outwards. At a charge of +2, one N atom nearby moves 2.5 Å, into the empty site, and then has 2 N at 1.33 Å. At a charge of +4, one N atom nearby moves 2.4 Å, into the empty site, and then has 2 N at 1.36 Å.", "At a charge of +4, HSE06 leaves a force of 1.9 eV/Å, net of any in the perfect cell, on an atom, so that state might gain up to some tenths of an eV by relaxing. With self-interaction taken out, the study in r²SCAN traps a hole 2.10 eV from the valence-band top, at a charge of −1. Methods can differ by half an eV or more on such a carrier, even on one structure.", "The study in r²SCAN has these doubts, which the hybrid hasn't tested. With the Fermi level at the valence-band top, Ge on Mg's site and a distant vacancy of Ge together cost 3.5 eV less, so there this vacancy may turn into such a pair.", "HSE06 often makes so wide a gap too narrow, by a few tenths of an eV or, in the widest, by over 2 eV, so levels may lie further from one edge or both than is given, and one just inside the true gap may be missed.", "The remaining notes are on the crystal's structure and ground state.", "The crystal lies 27 meV per atom above another structure of this formula, one from the Materials Project in space group Pna2_1."]}, "run_times": {"this_property": ["Our DFT code, r²SCAN single point (8 atoms, 5×5×5 k-mesh): 5 s on 4 vCPUs (AMD EPYC).", "Our DFT code, HSE06 single point with band energies (8 atoms, 75 k-points, bands at 2 k-points): 18 s on 16 vCPUs (AMD EPYC).", "Our DFT code, r²SCAN single point with band energies (8 atoms, 6×6×6 k-mesh, bands at 4 k-points): 6 s on 4 vCPUs (AMD EPYC).", "Our DFT code, r²SCAN DFPT Γ-point phonons, permittivity and Born charges with their ground state (8 atoms, 5×5×5 k-mesh, further k-points of its own for the field's response): 35 s on 4 vCPUs (AMD EPYC).", "pydefect, finite-size charge corrections, 55 runs: 2 to 4 s each on 4 vCPUs, summing to 2.2 min.", "Its runs, timed or not, include those on the perfect crystal, and the semilocal search for the defect's structures."]}}